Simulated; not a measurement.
{"formula": "Ba2ZnP2", "space_group": "Cmc2_1", "property": "Bader charges", "method": {"name": "r²SCAN+rVV10, with Bader's analysis of the density", "program": "our DFT code", "known_error": "In our tests on over 100 crystals, our DFT code's and VASP's mean charges of an element differed by 0.01 e in the median, and by about 0.3 e at most, in perchlorates, where our DFT code's match a calculation with all the electrons."}, "notes": ["Sites are numbered by element in the order of the structure's list, and are given only where an element's atoms differ by 0.05 e or more.", "A Bader charge is not an oxidation state: in a salt it's usually smaller, and in an alloy it also counts how the atoms share the space.", "Our own script averages the atoms' charges, and gives any maximum of the density on a bond between two like atoms of a non-metal or metalloid to those atoms."], "caution": "The crystal's structure or ground state is in some doubt; see the notes after the results.", "values": {"mean_charges_e": {"Ba": 1.32, "Zn": 0.4, "P": -1.52}, "charges_of_unlike_sites_e": {"P1": -1.46, "P2": -1.59}, "mean_basin_volumes_Å3": {"Ba": 28.8, "Zn": 17.9, "P": 36.1}}, "structure": {"cell": {"a": 4.266, "b": 17.926, "c": 7.732}, "sites": [["Ba", "4a", 0, 0.0306, 0], ["Ba", "4a", 0, 0.2094, 0.3133], ["Zn", "4a", 0, 0.3827, 0.0971], ["P", "4a", 0, 0.1599, 0.7154], ["P", "4a", 0, 0.4253, 0.8046]], "relaxed_in": "r²SCAN+rVV10", "starting_structure": "a calculated one from the Open Quantum Materials Database"}, "ground_state": {"method": "r²SCAN+rVV10", "program": "our DFT code", "energy_above_hull_meV_per_atom": 31, "magnetic_order": "none"}, "notes_on_the_results": {"notes": ["The remaining notes are on the crystal's structure and ground state.", "The crystal lies 31 meV per atom above another structure of this formula, one built by analogy with a form of Ba₂ZnAs₂, in space group Ibam.", "In r²SCAN+rVV10, a gap as narrow as this crystal's is often half the real one, or less."]}, "run_times": {"this_property": ["Our DFT code, r²SCAN+rVV10 single point with Bader charges (10 atoms, 160 k-points): 43 s on 4 vCPUs (AMD EPYC)."]}}